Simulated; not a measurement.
{"formula": "MgCd4Se5", "space_group": "I-4", "property": "point defect", "of": {"defect": "interstitial Cd"}, "method": {"name": "r²SCAN+rVV10 supercell at one k-point, searched from several starting structures in PBEsol, corrected for its size, and set against HSE06's band edges", "program": "VASP 6.6.1, with our DFT code for the band edges and the permittivity, and pydefect 0.10.1 for the correction"}, "notes": ["Charges from +2 to 0 were calculated, in a supercell of 50 atoms whose images lie 9.6 Å apart. There, at one mean-value k-point, away from Γ, VASP relaxed 16 defect structures with PBEsol, and then, with r²SCAN+rVV10, the best at each charge that the defect held. A relaxation stops, often at its first step in the second functional, once it is predicted to gain under 4 meV more in the first or 8 meV in the second, and that gain is counted. One that runs out of steps may have up to 50 meV left. The size correction (after Kumagai and Oba) uses a static permittivity of 9.0.", "Only its likeliest places were calculated, so a lower one may have been missed. Only the nearest neighbours are listed, so longer bonds may be left out.", "Each charge's spin was chosen at a k-point that splits degenerate levels, and in PBEsol unless another came close there, so a higher one may be the true one.", "The remaining notes are on the crystal's structure and ground state.", "The gap in r²SCAN+rVV10 is typically 20 to 30% too narrow, by our tests."], "structure": {"cell": {"a": 9.589, "c": 6.065}, "sites": [["Mg", "2a", 0, 0, 0], ["Cd", "8g", 0.1003, 0.2984, 0.5008], ["Se", "2c", 0, 0.5, 0.25], ["Se", "8g", 0.0973, 0.8044, 0.757]], "relaxed_in": "r²SCAN+rVV10", "starting_structure": "a calculated one, made by putting other elements into a structure from the Materials Project or the Crystallography Open Database and relaxing it with the learned potential PET-OMat"}, "values": {"host_band_gap_eV": 1.94, "stable_charges": [2, 1, 0], "further_charges_may_be_stable": true, "transition_levels": [{"charges": "+2/+1", "above_valence_band_eV": 1.84, "below_conduction_band_eV": 0.09, "kind": "shallow donor"}, {"charges": "+1/0", "above_valence_band_eV": 1.92, "below_conduction_band_eV": 0.02, "kind": "shallow donor"}], "formation_energy_with_fermi_level_at_valence_band_top_eV": {"+2": -1.5, "+1": 0.35, "0": 2.27}, "formation_energy_with_fermi_level_in_mid_gap_eV": 0.44, "growth_for_these_energies": {"favours_the_defect": "most", "chemical_potentials_from_elements_at_0_K_eV": {"Cd": 0.0}, "in_equilibrium_with": ["the phases into which the crystal would decompose, in its place", "elemental Cd"]}, "opposite_growth": {"chemical_potentials_from_elements_at_0_K_eV": {"Cd": -1.39}, "in_equilibrium_with": ["the phases into which the crystal would decompose, in its place", "solid CdSe from the Materials Project", "solid MgSe from the Materials Project", "solid MgSe₂ from the Materials Project"], "adds_to_formation_energy_eV": 1.39}}, "ground_state": {"method": "r²SCAN+rVV10", "program": "our DFT code", "energy_above_hull_meV_per_atom": 6, "magnetic_order": "none"}, "notes_on_the_results": {"notes": ["Aligned by the mean electrostatic potential, HSE06's valence-band top lies 0.28 eV below r²SCAN+rVV10's, and its conduction-band bottom 0.21 eV above r²SCAN+rVV10's, whose gap is 1.44 eV with the supercell's settings. Unless it is said below, a deep level stays put while those edges move, so its depth changes by that edge's shift.", "The level (+2/+1) is shallow: no deeper state of its electron was found by a search that began in PBEsol, and a hydrogen-like model with a calculated band mass of 0.14 free-electron masses binds it by roughly 0.095 eV. The level (+1/0) is shallow: no deeper state of its electron was found by a search that began in PBEsol, and a hydrogen-like model with a calculated band mass of 0.14 free-electron masses binds it by roughly 0.024 eV.", "At a charge of +2, it has 4 Se at 2.58 to 2.75 Å, and one Mg atom has moved 3.0 Å away from it.", "At a charge of 0 it or the atoms near it can rearrange, but the best such structure that was found misses being stable by 0.13 eV where it comes nearest: it has 4 Cd at 2.82 Å and 6 Se at 3.07 to 3.17 Å.", "These energies put the crystal 6 meV per atom above its competing phases of other formulas, which is within the functional's error, so it is taken as level with them, which narrows the chemical potentials' range or fixes them.", "No run was made at a negative charge, since the search stops where PBEsol shows no level of the defect's own for more electrons, so such a state isn't ruled out. At charges of +2 and 0, six of the structures began with this Cd exchanged with a nearby Mg, or in a further void, between cations. Low-lying results were relaxed at neighbouring charges too. The promising ones were relaxed with r²SCAN+rVV10 too, and were to count only where they lay over 0.05 eV below the best other structure. In VASP's runs with r²SCAN+rVV10, those led to a lower structure than the rest of the search did, by 0.30 eV at +2. At +2 this Cd has taken the place of one Mg, and lies 0.23 Å from that site. So the defect is there really Cd on Mg's site, with an interstitial Mg 3.22 Å away. At +2 that Mg has 4 Se at 2.56 Å. No barrier between the forms was calculated, so a higher one may persist, with other levels. With a shallow or a trapped carrier, the defect keeps the form that it has at the charge which binds that carrier. The distortions that might trap a carrier at +2 were sought only on the Cd and the atoms nearest it, which needn't include the displaced Mg. Once this Cd has the site of one Mg, and that atom lies about 4.3 Å away or more, the two are taken as separate defects, and aren't counted here. Those may together cost less.", "Where this defect's charge is +2, an atom has left its site, or a carrier lies some way off, so the defect has no clear centre. The size correction's point charge is then put at whichever of several places, among the defect's parts, makes the correction largest. One point charge describes so extended a defect only roughly, so that energy and its levels are less sure.", "With the Fermi level less than 0.75 eV above the valence-band top its energy is below zero, so it would form until it had pushed the Fermi level back."], "on_the_method": {"known_error": "This sort of defect wasn't checked systematically, but donors' levels deeper than 0.1 eV were 0.4 eV from measured ones on average, and anion vacancies' 0.6 eV; formation energies were 0.5 eV off for Schottky and Frenkel pairs, nearly all in halides, and a like calculation of neutral oxygen vacancies was 0.8 eV off."}}, "run_times": {"this_property": ["Our DFT code, r²SCAN single point, 2 runs (10 atoms): 7 s (32 k-points) and 14 s (160 k-points) on 4 vCPUs (AMD EPYC).", "Our DFT code, r²SCAN single point with band energies, 2 runs (10 atoms, 32 k-points): 7 s (bands at 3 k-points) and 23 s (bands at 45 k-points) on 4 vCPUs (AMD EPYC).", "Our DFT code, HSE06 single point (10 atoms, 45 k-points): 44 s on 16 vCPUs (Intel Xeon).", "Our DFT code, r²SCAN single point with band energies (10 atoms, 81 k-points, bands at 4 k-points): 11 s on 4 vCPUs (AMD EPYC).", "Our DFT code, r²SCAN DFPT Γ-point phonons, permittivity and Born charges with their ground state (10 atoms, 48 k-points, 192-point k-mesh for the density and further k-points of its own for the field's response): 6.6 min on 4 vCPUs (Intel Xeon Platinum 8488C).", "pydefect, finite-size charge corrections, 13 runs: 2 to 3 s each on 4 vCPUs, summing to 28 s.", "Its runs, timed or not, include those on the perfect crystal, and any on an element, but not those behind its hull of competing phases."]}}